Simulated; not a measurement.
{"formula": "Sr2Pd3CuAs4", "space_group": "P-4m2", "property": "orbital make-up of the electronic states", "method": {"name": "r²SCAN, with Löwdin's projections of the states", "program": "our DFT code", "known_error": "In our tests on 61 crystals, our DFT code and VASP agreed within 0.05 eV on a centre and 1 point on a share nine times in ten, but another choice of orbitals often changes a share by 10 to 60% of itself, and typically moves a centre by 0.1 eV, or by 0.3 for an early metal's d and 0.7 for a metal's p."}, "notes": ["Our DFT code projects the states on free atoms' orbitals, made orthogonal by Löwdin's method, and our own script averages over energy, so counts and shares are approximate.", "A shell's centre is the mean energy of the middle 80% of its filled states, over all its element's atoms, and its marks are the means around their 10% and 90% points. Its count includes its share of the bonds, so a formally empty shell has one too.", "Energies are from the Fermi level, and states are counted down to −12 eV, or −17 for As 4s and As 4p. A shell may have gaps between its marks, so its centre is a mean and needn't be a level. Weight in a distant band can pull a mark far out, and the centre too.", "Densities of states are of both spins, and are converged to about 5%, except beside narrow peaks and in dips. Those at the Fermi level are averaged over about 0.1 eV, so beside a steep edge they take in its tail.", "The rest of the states lies in shells that aren't named, such as most elements' outer s, or in no orbital, as between the atoms. Most metals' empty p shells aren't projected on, so their neighbours' counts and shares take in part of that weight.", "The empty d shell of Sr is projected on for the shares, and not for the counts.", "The d shell of Sr is wide enough to take in part of the neighbours' states, so its weight at the Fermi level can be too high."], "values": {"filled_shells": {"Pd 4d": {"electrons_per_atom": 9.3, "centre_eV": -3.46, "lower_mark_eV": -5.2, "upper_mark_eV": -1.5}, "Cu 3d": {"electrons_per_atom": 9.8, "centre_eV": -2.84, "lower_mark_eV": -3.8, "upper_mark_eV": -1.8}, "As 4s": {"electrons_per_atom": 1.7, "centre_eV": -11.18, "lower_mark_eV": -12.5, "upper_mark_eV": -4.9}, "As 4p": {"electrons_per_atom": 3.9, "centre_eV": -3.45, "lower_mark_eV": -5.8, "upper_mark_eV": -0.7}}, "states_at_the_fermi_level_per_eV_per_atom": 0.37, "mean_states_per_eV_per_atom_in_ranges_from_the_fermi_level": {"−1.5 to 0 eV": 0.57, "−0.3 to 0 eV": 0.42, "0 to 0.3 eV": 0.33, "0 to 1.5 eV": 0.3}, "shares_at_the_fermi_level_percent": {"As 4p": 47, "Pd 4d": 24, "Sr 4d": 13, "Cu 3d": 4, "As 4s": 4, "the rest": 7}, "states_at_the_fermi_level_per_eV_per_atom_of_its_element": {"Sr 4d": 0.23, "Pd 4d": 0.3, "Cu 3d": 0.16, "As 4s": 0.04, "As 4p": 0.44}}, "structure": {"cell": {"a": 4.408, "c": 10.155}, "sites": [["Sr", "2g", 0, 0.5, 0.2478], ["Pd", "1a", 0, 0, 0], ["Pd", "2g", 0, 0.5, 0.6218], ["Cu", "1b", 0.5, 0.5, 0], ["As", "1c", 0.5, 0.5, 0.5], ["As", "1d", 0, 0, 0.5], ["As", "2g", 0, 0.5, 0.8701]], "relaxed_in": "r²SCAN", "starting_structure": "a calculated one from the Alexandria database"}, "ground_state": {"method": "r²SCAN", "program": "our DFT code", "energy_above_hull_meV_per_atom": 16, "magnetic_order": "none"}, "notes_on_the_results": {"notes": ["Within 1.5 eV of the Fermi level the density of states, per eV and atom and averaged over about 0.1 eV, is highest (0.73) at −1.45 eV. Within 1.5 eV of the Fermi level it is lowest (0.16) at the upper end of that range."]}, "run_times": {"this_property": ["Our DFT code, r²SCAN single point with density of states, 2 runs (10 atoms, 256 k-points, 1,575-point k-mesh for the density of states): 32 to 40 s each on 16 vCPUs (AMD EPYC).", "Of these, the runs added for the analysis of the shells (methods run: r²SCAN) used 8.5 vCPU-minutes.", "Of these, the runs added for the analysis of the Fermi level (methods run: r²SCAN) used 11 vCPU-minutes.", "A calculation may also rest on runs that weren't added for it."]}}